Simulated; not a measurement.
{"formula": "NaPbVF6", "space_group": "P-31c", "property": "magnetic ground state among collinear orders", "method": {"name": "r²SCAN+U (U = 1 eV on V)", "program": "dft", "known_error": "On oxides and halides with a U in our tests, it told rightly whether a magnet has a net moment or is an antiferromagnet in 158 of 184, missed measured ordered moments by 0.3 μB on average, and gave an order to 10 of 11 that really have none. Its competing phases and elements may have used any of our builds. Put on one zero, their energies agreed within 0.13 meV per atom in nine of ten, but about one magnetic run in fifty ended in another state."}, "notes": ["The moments are spins alone, and a site's is that within a sphere whose radius is about 0.4 of its atom's shortest bond.", "The values with spin–orbit coupling rest on a further run, with no atom moved and the spins started along c. All the others leave it out.", "In our tests on five chlorides and bromides, the gap in r²SCAN with a U was up to 1.5 eV too narrow. We have tested no fluoride, whose gap may be several eV too narrow."], "caution": "Some of these results are doubtful; see the notes after them.", "values": {"magnetic_order": "ferromagnetic", "kind_of_order_is_decided_in_this_method": false, "net_moment_μB_per_formula_unit": 2.0, "magnetisation_T": 0.17, "site_moments_μB": {"V": 1.54}, "with_spin_orbit": {"sizes_of_spin_moments_μB": {"V": 1.54}, "net_spin_moment_μB_per_formula_unit": 2.0}, "without_it_on_the_same_k_points": {"sizes_of_spin_moments_μB": {"V": 1.54}, "net_spin_moment_μB_per_formula_unit": 2.0}}, "structure": {"cell": {"a": 5.587, "c": 10.096}, "sites": [["Na", "2c", "1/3", "2/3", 0.25], ["Pb", "2b", 0, 0, 0], ["V", "2d", "2/3", "1/3", 0.25], ["F", "12i", 0.0422, 0.3811, 0.6415]], "relaxed_in": "r²SCAN+U (U = 1 eV on V)", "starting_structure": "a calculated one from the Alexandria database"}, "ground_state": {"method": "r²SCAN+U", "program": "dft", "energy_above_hull_meV_per_atom": 14}, "notes_on_the_results": {"notes": ["The lowest orders that were compared lie within 1 meV per magnetic atom of each other, so in this method the crystal would order only below about 10 K, if at all, unless other pairs of spins couple more strongly.", "Another structure of this formula, one built by analogy with a form of NaSrVF₆, in space group P2_12_12_1, lies 12 meV per atom below the crystal.", "The magnetic order is undecided, since the lowest states are too close to rank with confidence. One of them has opposed spins and no net moment, and the values are for another.", "This is the lowest state found from seven collinear starts. The gap depends on the order: in r²SCAN+U and on the same k-points, another state, with opposed spins and no net moment, has a gap that is 0.13 eV wider.", "The electrons with a U may settle in several states, and this is the lowest that a search found in this cell."]}}